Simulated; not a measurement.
{"formula": "TiVCu", "space_group": "P4/nmm", "property": "magnetocrystalline anisotropy and orbital moments", "method": {"name": "r²SCAN with spin–orbit coupling, in the projected form, by second variation, summed by tetrahedra", "program": "dft", "known_error": "On 20 ferromagnetic metals in our tests, given their measured structures and orders, it had the measured easy direction for 16 and the anisotropy constant within a factor of two for 10, but another order can reverse its sign. r²SCAN has no unique form for spins that can tilt. On 60 random magnets with small cells, in the DFT code but with smearing, older PAW data and coarser k-meshes, the spin–orbit part in its multicollinear form, which we trust less, differed from the projected form's by a median of 21%, and had the other sign for 6. In the projected form, second variation came within 10% of self-consistent runs for 56 of the 58 of those that had both."}, "notes": ["In the calculated order, spins are opposed in half of the V–V pairs at 2.60 Å and in all at 3.11 Å. The real crystal's pattern can be another.", "The anisotropy is for 0 K, and includes the dipolar energy. We haven't tested the orbital moments against measurements.", "The remaining notes are on the crystal's structure and ground state.", "r²SCAN can give a metal moments that are too large, or that the real one lacks, and can choose the wrong order."], "caution": "The crystal's structure or ground state is in some doubt; see the notes after the results.", "values": {"anisotropy_constant_MJ_per_m3": 0.012, "anisotropy_energy_meV_per_magnetic_atom": 0.0033, "easy_axis": "c", "hard_axis": "[1 −1 0]", "direction_is_clear_of_the_k_point_error": true, "orbital_moments_μB": {"spins along c": {"Ti": -0.004, "V": -0.013}, "spins along [110]": {"Ti": -0.004, "V": -0.013}}}, "structure": {"origin_choice": 2, "cell": {"a": 3.108, "c": 8.7}, "sites": [["Ti", "2c", 0.25, 0.25, 0.2382], ["V", "2c", 0.25, 0.25, 0.5802], ["Cu", "2c", 0.25, 0.25, 0.9269]], "relaxed_in": "r²SCAN", "starting_structure": "a calculated one from the Alexandria database"}, "ground_state": {"method": "r²SCAN", "program": "dft", "energy_above_hull_meV_per_atom": null, "magnetic_order": "antiferromagnetic"}, "notes_on_the_results": {"notes": ["Spin–orbit coupling is added to the collinear state by second variation. In r²SCAN the spin moments within atomic spheres are Ti ±0.21, V ±1.13 μB.", "The easiest direction is c. Spins along [110] cost 0.0033 meV per magnetic atom more, and along [1 −1 0], the hardest, 0.0056. The barrier between the first two is K = 0.0124 MJ/m³, to within about 0.0009 from the k-points and how they are summed. The order has less symmetry than the crystal, and these directions are for one of its domains.", "In meV per magnetic atom, the energy along [110] less that along c is made of +0.0042 from spin–orbit coupling in second variation with smearing, −0.0004 from removing the smearing and −0.0005 from the dipolar fields between the atoms (without a sample's shape). Half the change in each element's spin–orbit energy is Ti +0.0091, V −0.0051, Cu +0.0003. That splits what two elements cause together equally between them, and would add up to the first part if second order were exact.", "Orbital moments are means over a site's atoms, projected on orthogonalised (Löwdin) atomic orbitals, in second variation, and positive where parallel to the atom's spin.", "The dipolar part is summed over the spin density of the run without spin–orbit coupling. It leaves out each atom's field on itself, taking an atom to be all the points that lie nearest to it. With touching spheres as the atoms, it would be −0.0002 meV per magnetic atom, in place of −0.0005.", "In its projected form, r²SCAN sees the spin density only along the direction that is being tested, so a tilt of the spins away from that direction has no exchange field.", "The finest k-mesh has 1,944 points. The directions' energies are summed on it by tetrahedra, which have no smearing but converge more slowly with the k-mesh. The density, the spin and orbital moments and the elements' shares have a Gaussian smearing of 0.1 eV. The PAW data and the cutoff, of 495 eV, are the defaults of the DFT code.", "The remaining notes are on the crystal's structure and ground state.", "In its magnetic order, a distortion strains the crystal by up to 0.7%, which is averaged out in the structure that is given.", "The energy above the hull isn't given."]}, "run_times": {"this_property": ["r²SCAN single point (12 atoms, 243 k-points, spin-polarised): 60 s on 4 vCPUs (Intel Xeon).", "NumPy and SciPy, dipolar sum over the spin density: 11 s on 4 vCPUs (Intel Xeon).", "r²SCAN single point with force-theorem magnetic anisotropy, continued from the converged state (12 atoms, 243 k-points, 1,944-point k-mesh for the non-self-consistent bands, spin-polarised): 23 min on 4 vCPUs (Intel Xeon).", "Together these used 95 vCPU-minutes."]}}